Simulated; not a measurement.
{"series": "The ions of MnO(OH)ₙ, in the gas", "what_changes": "the number of OH ligands, n", "about": "These values are gathered from the members' own records, and the series may have further members that aren't given here. A pair of members is compared in the methods that have both. The methods disagree on it if two put it in opposite orders, each by more than any stated margin, and it's otherwise too close to tell if one is within that margin. Signs are counted likewise. A percentage is null where the mean size is within the margin. Agreement between methods doesn't show that they're right.", "quantities": [{"quantity": "the vertical ionisation energy, in eV", "methods_and_checks": ["Single points in PySCF, in a triple-zeta basis with diffuse functions (quadruple zeta for CCSD(T)), on ωB97X-D3(BJ) structures, with a shared spin–orbit shift and, unless the value is vertical, zero-point energy. A member may never have been made. The check that follows covers only the members that are marked as within it. On 24 measured vertical ionisation energies of transition metals' compounds (d⁰ and d¹⁰ halides and oxides, metallocenes and two carbonyls), ωB97M-V is off by a mean of 0.22 eV (2.3%), which passes the limit of 5% that was set beforehand, as do its trends."], "members": [{"member": "MnO", "note": "It's within the check. In ωB97M-V, MnO⁺ at the neutral's structure is a mixture of spins (⟨S²⟩ is 6.64, against 6.00 for a pure quintet), and no energy is corrected for that.", "ωB97M-V": 8.66, "PBE0-D3(BJ)": 8.78, "r²SCAN-D4": 9.0, "B2GP-PLYP-D3(BJ)": 8.59, "CCSD(T)": 8.8}, {"member": "MnO(OH)", "note": "In ωB97M-V, MnO(OH)⁺ at the neutral's structure is a mixture of spins (⟨S²⟩ is 5.00, against 3.75 for a pure quartet), and no energy is corrected for that. In ωB97M-V, MnO(OH) is a mixture of spins (⟨S²⟩ is 6.72, against 6.00 for a pure quintet), and no energy is corrected for that.", "ωB97M-V": 9.99, "PBE0-D3(BJ)": 9.76, "r²SCAN-D4": 9.48, "B2GP-PLYP-D3(BJ)": 10.15, "CCSD(T)": 9.96}, {"member": "MnO(OH)2", "note": "In ωB97M-V, MnO(OH)2⁺ at the neutral's structure is a mixture of spins (⟨S²⟩ is 2.45, against 2.00 for a pure triplet), and no energy is corrected for that. In the reference determinant of CCSD(T), MnO(OH)2 is a mixture of spins (⟨S²⟩ is 4.18, against 3.75 for a pure quartet), which makes CCSD(T) and B2GP-PLYP-D3(BJ) less sure.", "ωB97M-V": 10.28, "PBE0-D3(BJ)": 10.11, "r²SCAN-D4": 9.58, "B2GP-PLYP-D3(BJ)": 10.33, "CCSD(T)": 10.05}], "agreement": {"margin": 0.05, "all methods": {"on_each_member's_sign": {"agree": 3, "disagree": 0}, "on_each_pair's_order": {"agree": 3, "disagree": 0}}, "PBE0-D3(BJ) against ωB97M-V": {"on_each_member's_sign": {"agree": 3, "disagree": 0}, "on_each_pair's_order": {"agree": 3, "disagree": 0}, "mean_difference": -0.0933, "mean_absolute_difference_as_percent_of_the_mean_size": 1.8, "mean_absolute_difference_in_changes_between_members_as_percent_of_their_mean_size": 21.6}, "r²SCAN-D4 against ωB97M-V": {"on_each_member's_sign": {"agree": 3, "disagree": 0}, "on_each_pair's_order": {"agree": 3, "disagree": 0}, "mean_difference": -0.29, "mean_absolute_difference_as_percent_of_the_mean_size": 5.4, "mean_absolute_difference_in_changes_between_members_as_percent_of_their_mean_size": 64.2}, "B2GP-PLYP-D3(BJ) against ωB97M-V": {"on_each_member's_sign": {"agree": 3, "disagree": 0}, "on_each_pair's_order": {"agree": 3, "disagree": 0}, "mean_difference": 0.0467, "mean_absolute_difference_as_percent_of_the_mean_size": 1.0, "mean_absolute_difference_in_changes_between_members_as_percent_of_their_mean_size": 14.2}, "CCSD(T) against ωB97M-V": {"on_each_member's_sign": {"agree": 3, "disagree": 0}, "on_each_pair's_order": {"agree": 3, "disagree": 0}, "mean_difference": -0.04, "mean_absolute_difference_as_percent_of_the_mean_size": 1.4, "mean_absolute_difference_in_changes_between_members_as_percent_of_their_mean_size": 22.8}}}, {"quantity": "the adiabatic ionisation energy, in eV", "methods_and_checks": ["Single points in PySCF, in a triple-zeta basis with diffuse functions (quadruple zeta for CCSD(T)), on ωB97X-D3(BJ) structures, with a shared spin–orbit shift and, unless the value is vertical, zero-point energy. A member may never have been made. Each ion has the lowest form that any start reached. Other isomers weren't searched for, and may lie lower. The check that follows covers only the members that are marked as within it. On 23 measured adiabatic ionisation energies of transition metals' compounds (small oxides, carbonyls, Cp compounds and three monofluorides), ωB97M-V is off by a mean of 0.22 eV (2.9%), which passes the limit of 5% that was set beforehand, as do its trends."], "members": [{"member": "MnO", "note": "In ωB97M-V, MnO⁺ is a mixture of spins (⟨S²⟩ is 6.81, against 6.00 for a pure quintet), and no energy is corrected for that.", "ωB97M-V": 8.49, "PBE0-D3(BJ)": 8.63, "r²SCAN-D4": 8.96, "B2GP-PLYP-D3(BJ)": 8.33, "CCSD(T)": 8.66}, {"member": "MnO(OH)", "note": "In ωB97M-V, MnO(OH) is a mixture of spins (⟨S²⟩ is 6.72, against 6.00 for a pure quintet), and no energy is corrected for that. In ωB97M-V, MnO(OH)⁺ is a mixture of spins (⟨S²⟩ is 4.38, against 3.75 for a pure quartet), and no energy is corrected for that.", "ωB97M-V": 9.48, "PBE0-D3(BJ)": 9.39, "r²SCAN-D4": 8.92, "B2GP-PLYP-D3(BJ)": 9.67, "CCSD(T)": 9.36}, {"member": "MnO(OH)2", "note": "The methods disagree on the spin of MnO(OH)2⁺: the singlet is lower in B2GP-PLYP-D3(BJ), by up to 1.58 eV. The relaxed MnO(OH)2⁺ is taken as the triplet in every method. CCSD(T) is unsure, since its triples move it by 0.63 eV for this value. Its own record has more doubts.", "ωB97M-V": 9.99, "PBE0-D3(BJ)": 9.86, "r²SCAN-D4": 9.34, "B2GP-PLYP-D3(BJ)": 9.65, "CCSD(T)": 9.72}], "agreement": {"margin": 0.05, "all methods": {"on_each_member's_sign": {"agree": 3, "disagree": 0}, "on_each_pair's_order": {"agree": 1, "disagree": 0, "too_close_to_tell": 2}}, "PBE0-D3(BJ) against ωB97M-V": {"on_each_member's_sign": {"agree": 3, "disagree": 0}, "on_each_pair's_order": {"agree": 3, "disagree": 0}, "mean_difference": -0.0267, "mean_absolute_difference_as_percent_of_the_mean_size": 1.3, "mean_absolute_difference_in_changes_between_members_as_percent_of_their_mean_size": 18.0}, "r²SCAN-D4 against ωB97M-V": {"on_each_member's_sign": {"agree": 3, "disagree": 0}, "on_each_pair's_order": {"agree": 2, "disagree": 0, "too_close_to_tell": 1}, "mean_difference": -0.247, "mean_absolute_difference_as_percent_of_the_mean_size": 6.0, "mean_absolute_difference_in_changes_between_members_as_percent_of_their_mean_size": 74.7}, "B2GP-PLYP-D3(BJ) against ωB97M-V": {"on_each_member's_sign": {"agree": 3, "disagree": 0}, "on_each_pair's_order": {"agree": 2, "disagree": 0, "too_close_to_tell": 1}, "mean_difference": -0.103, "mean_absolute_difference_as_percent_of_the_mean_size": 2.5, "mean_absolute_difference_in_changes_between_members_as_percent_of_their_mean_size": 35.3}, "CCSD(T) against ωB97M-V": {"on_each_member's_sign": {"agree": 3, "disagree": 0}, "on_each_pair's_order": {"agree": 3, "disagree": 0}, "mean_difference": -0.0733, "mean_absolute_difference_as_percent_of_the_mean_size": 2.0, "mean_absolute_difference_in_changes_between_members_as_percent_of_their_mean_size": 29.3}}}, {"quantity": "the adiabatic electron affinity, in eV", "methods_and_checks": ["Single points in PySCF, in a triple-zeta basis with diffuse functions (quadruple zeta for CCSD(T)), on ωB97X-D3(BJ) structures, with a shared spin–orbit shift and, unless the value is vertical, zero-point energy. A member may never have been made. Each ion has the lowest form that any start reached. Other isomers weren't searched for, and may lie lower. The check that follows covers only the members that are marked as within it. On 36 measured adiabatic electron affinities of transition metals' compounds (mostly oxides and carbonyls, with only two halides), ωB97M-V is off by a mean of 0.20 eV (9.8%), which passes the limit of 12% that was set beforehand, as do its trends."], "members": [{"member": "MnO", "note": "In the reference determinant of CCSD(T), MnO⁻ is a mixture of spins (⟨S²⟩ is 6.64, against 6.00 for a pure quintet), which makes CCSD(T) and B2GP-PLYP-D3(BJ) less sure.", "ωB97M-V": 1.48, "PBE0-D3(BJ)": 1.17, "r²SCAN-D4": 1.08, "B2GP-PLYP-D3(BJ)": 1.56, "CCSD(T)": 1.37}, {"member": "MnO(OH)", "note": "In ωB97M-V, MnO(OH) is a mixture of spins (⟨S²⟩ is 6.72, against 6.00 for a pure quintet), and no energy is corrected for that.", "ωB97M-V": 1.95, "PBE0-D3(BJ)": 1.9, "r²SCAN-D4": 1.94, "B2GP-PLYP-D3(BJ)": 2.22, "CCSD(T)": 2.1}, {"member": "MnO(OH)2", "note": "In the reference determinant of CCSD(T), MnO(OH)2 is a mixture of spins (⟨S²⟩ is 4.18, against 3.75 for a pure quartet), which makes CCSD(T) and B2GP-PLYP-D3(BJ) less sure. In the reference determinant of B2GP-PLYP-D3(BJ), MnO(OH)2⁻ is a mixture of spins (⟨S²⟩ is 6.52, against 6.00 for a pure quintet), which makes B2GP-PLYP-D3(BJ) less sure.", "ωB97M-V": 2.37, "PBE0-D3(BJ)": 2.16, "r²SCAN-D4": 1.8, "B2GP-PLYP-D3(BJ)": 2.59, "CCSD(T)": 2.23}], "agreement": {"margin": 0.05, "all methods": {"on_each_member's_sign": {"agree": 3, "disagree": 0}, "on_each_pair's_order": {"agree": 2, "disagree": 1}}, "PBE0-D3(BJ) against ωB97M-V": {"on_each_member's_sign": {"agree": 3, "disagree": 0}, "on_each_pair's_order": {"agree": 3, "disagree": 0}, "mean_difference": -0.19, "mean_absolute_difference_as_percent_of_the_mean_size": 9.8, "mean_absolute_difference_in_changes_between_members_as_percent_of_their_mean_size": 29.2}, "r²SCAN-D4 against ωB97M-V": {"on_each_member's_sign": {"agree": 3, "disagree": 0}, "on_each_pair's_order": {"agree": 2, "disagree": 1}, "mean_difference": -0.327, "mean_absolute_difference_as_percent_of_the_mean_size": 16.9, "mean_absolute_difference_in_changes_between_members_as_percent_of_their_mean_size": 62.9}, "B2GP-PLYP-D3(BJ) against ωB97M-V": {"on_each_member's_sign": {"agree": 3, "disagree": 0}, "on_each_pair's_order": {"agree": 3, "disagree": 0}, "mean_difference": 0.19, "mean_absolute_difference_as_percent_of_the_mean_size": 9.8, "mean_absolute_difference_in_changes_between_members_as_percent_of_their_mean_size": 21.3}, "CCSD(T) against ωB97M-V": {"on_each_member's_sign": {"agree": 3, "disagree": 0}, "on_each_pair's_order": {"agree": 3, "disagree": 0}, "mean_difference": -0.0333, "mean_absolute_difference_as_percent_of_the_mean_size": 6.9, "mean_absolute_difference_in_changes_between_members_as_percent_of_their_mean_size": 32.6}}}, {"quantity": "the peak of the total cross section for ionisation by electrons, in Å²", "methods_and_checks": ["The binary-encounter-Bethe (BEB) model, on PySCF's Hartree–Fock orbitals with its threshold moved to DFT's ionisation energy, or on G₀W₀'s levels from ωB97X-D3(BJ). Both have core potentials beyond Ne. On 1 measured peak cross section of a transition metal's compound, BEB on Hartree–Fock's levels is off by 0.30 Å² (2.0%), but that is too few to judge."], "members": [{"member": "MnO", "BEB on Hartree–Fock's levels": 5.17, "BEB on G₀W₀'s levels": 6.19}, {"member": "MnO(OH)", "note": "In ωB97M-V, MnO(OH) is a mixture of spins (⟨S²⟩ is 6.72, against 6.00 for a pure quintet), and no energy is corrected for that.", "BEB on Hartree–Fock's levels": 6.22, "BEB on G₀W₀'s levels": 7.47}, {"member": "MnO(OH)2", "note": "In the reference determinant of CCSD(T), MnO(OH)2 is a mixture of spins (⟨S²⟩ is 4.18, against 3.75 for a pure quartet), which makes CCSD(T) and B2GP-PLYP-D3(BJ) less sure.", "BEB on Hartree–Fock's levels": 7.61, "BEB on G₀W₀'s levels": 9.11}], "agreement": {"BEB on G₀W₀'s levels against BEB on Hartree–Fock's levels": {"on_each_member's_sign": {"agree": 3, "disagree": 0}, "on_each_pair's_order": {"agree": 3, "disagree": 0}, "mean_difference": 1.26, "mean_absolute_difference_as_percent_of_the_mean_size": 19.8, "mean_absolute_difference_in_changes_between_members_as_percent_of_their_mean_size": 19.7}}}, {"quantity": "the mean static electronic polarisability, in Å³", "methods_and_checks": ["ωB97M-V without its VV10 term, in PySCF, with all electrons in x2c-TZVPPall and diffuse functions. The polarisability is the electronic part alone, from the dipole in small static fields. The check that follows covers only the members that are marked as within it. On 16 measured polarisabilities (of hydrides, halides, three metallocenes and OsO4), ωB97M-V is off by a mean of 0.31 Å³ (3.6%), which passes the limit of 6% that was set beforehand, as do its trends."], "members": [{"member": "MnO", "ωB97M-V": 7.15}, {"member": "MnO(OH)", "note": "In ωB97M-V, MnO(OH) is a mixture of spins (⟨S²⟩ is 6.72, against 6.00 for a pure quintet), and no energy is corrected for that.", "ωB97M-V": 5.63}, {"member": "MnO(OH)2", "note": "In the reference determinant of CCSD(T), MnO(OH)2 is a mixture of spins (⟨S²⟩ is 4.18, against 3.75 for a pure quartet), which makes CCSD(T) and B2GP-PLYP-D3(BJ) less sure.", "ωB97M-V": 6.54}]}]}